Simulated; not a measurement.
{"formula": "La2Au4Al3Sn", "space_group": "P-4m2", "property": "orbital make-up of the electronic states", "method": {"name": "r²SCAN, with Löwdin's projections of the states", "program": "our DFT code", "known_error": "In our tests on 61 crystals, our DFT code and VASP agreed within 0.05 eV on a centre and 1 point on a share nine times in ten, but another choice of orbitals often changes a share by 10 to 60% of itself, and typically moves a centre by 0.1 eV, or by 0.3 for an early metal's d and 0.7 for a metal's p."}, "notes": ["Our DFT code projects the states on free atoms' orbitals, made orthogonal by Löwdin's method, and our own script averages over energy, so counts and shares are approximate.", "A shell's centre is the mean energy of the middle 80% of its filled states, over all its element's atoms, and its marks are the means around their 10% and 90% points. Its count includes its share of the bonds, so a formally empty shell has one too.", "Energies are from the Fermi level, and states are counted down to −12 eV, or −17 for La 5d, Al 3p, Sn 5s and Sn 5p. A shell may have gaps between its marks, so its centre is a mean and needn't be a level. Weight in a distant band can pull a mark far out, and the centre too.", "Densities of states are of both spins, and are converged to about 5%, except beside narrow peaks and in dips. Those at the Fermi level are averaged over about 0.1 eV, so beside a steep edge they take in its tail.", "The rest of the states lies in shells that aren't named, such as most elements' outer s, or in no orbital, as between the atoms. Most metals' empty p shells aren't projected on, so their neighbours' counts and shares take in part of that weight.", "The d shell of La is wide enough to take in part of the neighbours' states, so its weight in the filled states and at the Fermi level can be too high.", "The f shell of La is empty in the free atom, so its count is mixed in from other states, and its weight in the filled states and at the Fermi level depends much on the projection.", "These states are calculated without spin–orbit coupling, which would split Au 5d and Sn 5p."], "values": {"filled_shells": {"La 5d": {"electrons_per_atom": 2.2, "centre_eV": -2.34, "lower_mark_eV": -6.6, "upper_mark_eV": -0.2}, "La 4f": {"electrons_per_atom": 0.2, "centre_eV": -1.94, "lower_mark_eV": -5.6, "upper_mark_eV": -0.2}, "Au 5d": {"electrons_per_atom": 9.6, "centre_eV": -5.34, "lower_mark_eV": -6.4, "upper_mark_eV": -4.0}, "Al 3p": {"electrons_per_atom": 2.3, "centre_eV": -3.03, "lower_mark_eV": -6.9, "upper_mark_eV": -0.4}, "Sn 5s": {"electrons_per_atom": 1.4, "centre_eV": -7.97, "lower_mark_eV": -10.1, "upper_mark_eV": -2.8}, "Sn 5p": {"electrons_per_atom": 2.9, "centre_eV": -3.55, "lower_mark_eV": -7.1, "upper_mark_eV": -0.8}}, "states_at_the_fermi_level_per_eV_per_atom": 0.49, "mean_states_per_eV_per_atom_in_ranges_from_the_fermi_level": {"−1.5 to 0 eV": 0.49, "−0.3 to 0 eV": 0.54, "0 to 0.3 eV": 0.44, "0 to 1.5 eV": 0.36}, "shares_at_the_fermi_level_percent": {"La 5d": 39, "Al 3p": 27, "Au 5d": 9, "Sn 5p": 6, "La 4f": 4, "Sn 5s": 1, "the rest": 14}, "states_at_the_fermi_level_per_eV_per_atom_of_its_element": {"La 5d": 0.95, "La 4f": 0.11, "Au 5d": 0.11, "Al 3p": 0.44, "Sn 5s": 0.06, "Sn 5p": 0.28}}, "structure": {"cell": {"a": 4.473, "c": 10.803}, "sites": [["La", "2g", 0, 0.5, 0.2411], ["Au", "1a", 0, 0, 0], ["Au", "1b", 0.5, 0.5, 0], ["Au", "2g", 0, 0.5, 0.6443], ["Al", "1c", 0.5, 0.5, 0.5], ["Al", "2g", 0, 0.5, 0.8778], ["Sn", "1d", 0, 0, 0.5]], "relaxed_in": "r²SCAN", "starting_structure": "a calculated one from the Alexandria database"}, "ground_state": {"method": "r²SCAN", "program": "our DFT code", "energy_above_hull_meV_per_atom": 19, "magnetic_order": "none"}, "notes_on_the_results": {"notes": ["Within 1.5 eV of the Fermi level the density of states, per eV and atom and averaged over about 0.1 eV, is highest (0.57) at −0.80 eV. It stays above half of that from −2.53 to +1.28 eV, which reaches beyond those 1.5 eV. Within 1.5 eV of the Fermi level it is lowest (0.20) at +1.40 eV."]}, "run_times": {"this_property": ["Our DFT code, r²SCAN single point with density of states (10 atoms, 256 k-points, 1,350-point k-mesh for the density of states): 33 s on 16 vCPUs (AMD EPYC)."]}}